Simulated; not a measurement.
{"formula": "La6In5Sb", "space_group": "Immm", "property": "relaxed structure and formation energy", "method": {"name": "r²SCAN", "program": "dft", "known_error": "On alloys and other crystals with few anions or none in our tests, it missed measured formation enthalpies by 0.05 eV per atom and volumes by 1.5% on average. Its competing phases and elements may have used any of our builds. Put on one zero, their energies agreed within 0.13 meV per atom in nine of ten, but about one magnetic run in fifty ended in another state."}, "notes": ["A learned potential took the relaxation's first steps, and DFT finished it. No distortion of lower symmetry was looked for, except any that an order of spins or orbitals brings, so the crystal may be unstable against one.", "The values with spin–orbit coupling rest on a further run, with no atom moved. All the others leave it out.", "The hull is built from a list of measured and predicted phases of these elements, in the same method. Most of those were relaxed by a learned potential and then loosely by DFT, which in a few left the potential's cell as it was.", "The states at the Fermi level are averaged over about 0.1 eV.", "A label such as La1 counts that element's sites, in the structure's order.", "Our list of phases has no other structure of this formula, so none was compared."], "values": {"formation_energy_eV_per_atom": -0.723, "energy_above_hull_meV_per_atom": 83, "cohesive_energy_eV_per_atom": 3.9, "band_gap_eV": 0.0, "states_at_fermi_level_per_eV_per_atom": 0.71, "unenhanced_sommerfeld_coefficient_mJ_per_K2_per_mol_of_atoms": 1.66, "density_g_per_cm3": 6.9, "volume_Å3_per_atom": 30.67, "magnetic_order": "none", "formation_energy_with_spin_orbit_eV_per_atom": -0.728, "band_gap_with_spin_orbit_eV": 0.0, "states_at_fermi_level_with_spin_orbit_per_eV_per_atom": 0.72, "dimensions_of_bonding": 3, "is_polar": false, "nearest_neighbours_Å": {"La–In": 3.33, "La–Sb": 3.37}, "neighbours": {"La1": "2 Sb at 3.39 Å, 6 In (2 at 3.47, 2 at 3.48 and 2 at 3.61 Å) and 4 La at 3.67 Å", "La2": "7 In at 3.33 to 3.49 Å, 1 Sb at 3.37 Å and 4 La (2 at 3.67 and 2 at 3.80 Å)", "In1": "8 La (4 at 3.44 and 4 at 3.48 Å) and 4 In at 3.69 Å [cuboctahedron]", "In2": "8 La (6 at 3.47 and 2 at 3.49 Å) and 4 In (2 at 3.56 and 2 at 3.69 Å) [cuboctahedron]", "In3": "8 La (2 at 3.33, 4 at 3.41 and 2 at 3.61 Å) and 2 In at 3.56 Å", "Sb": "8 La (4 at 3.37 and 4 at 3.39 Å) [cube]"}, "shortest_distances_of_other_pairs_Å": {"In–Sb": 3.9}, "lowest_mixture_of_other_formulas": [{"formula": "LaIn", "space_group": "I4/mmm", "share_of_atoms": 0.833, "formation_energy_eV_per_atom": -0.66, "structure_is_from": "our own calculations"}, {"formula": "LaSb", "space_group": "Fm-3m", "share_of_atoms": 0.167, "formation_energy_eV_per_atom": -1.534, "structure_is_from": "the Materials Project"}], "energy_above_that_mixture_meV_per_atom": 83}, "structure": {"cell": {"a": 5.233, "b": 8.888, "c": 15.827}, "sites": [["La", "4g", 0, 0.2578, 0], ["La", "8l", 0, 0.2441, 0.3371], ["In", "2b", 0, 0.5, 0.5], ["In", "4i", 0, 0, 0.1647], ["In", "4j", 0.5, 0, 0.317], ["Sb", "2c", 0.5, 0.5, 0]], "relaxed_in": "r²SCAN", "before_relaxation": {"source": "a calculated one from the Alexandria database", "space_group": "Immm", "cell": {"a": 5.252, "b": 8.859, "c": 15.782}, "sites": [["La", "4g", 0, 0.2577, 0], ["La", "8l", 0, 0.2446, 0.3371], ["In", "2b", 0, 0.5, 0.5], ["In", "4i", 0, 0, 0.1651], ["In", "4j", 0.5, 0, 0.3195], ["Sb", "2c", 0.5, 0.5, 0]]}}, "notes_on_the_results": {"notes": ["The formation energy is relative to double hcp La, tetragonal In and rhombohedral Sb.", "No lower state came from starting with parallel or opposed spins."]}, "run_times": {"relaxation_and_ground_state": ["The learned potential PET-MAD, first guess at the structure, which DFT may not use (12 atoms): 11 s on 4 vCPUs (AMD EPYC).", "r²SCAN single point, 8 runs (12 atoms): from 14 s (96 k-points, light settings) to 43 s (96 k-points, spin-polarised, light settings) on 4 vCPUs (AMD EPYC), summing to 4.0 min.", "r²SCAN single point, 3 runs: from 12 s (12 atoms, 240 k-points) to 25 s (24 atoms, 48 k-points, spin-polarised, light settings) on 16 vCPUs (AMD EPYC), summing to 56 s.", "r²SCAN relaxation (12 atoms, 120 k-points, 6 steps): 18 s on 16 vCPUs (AMD EPYC).", "r²SCAN single point with band energies (12 atoms, 135 k-points, bands at 116 k-points): 28 s on 16 vCPUs (AMD EPYC).", "r²SCAN single point with density of states (12 atoms, 48 k-points, 384-point k-mesh for the density of states): 17 s on 16 vCPUs (AMD EPYC).", "r²SCAN+SOC single point with density of states (12 atoms, 48 k-points, 384-point k-mesh for the density of states): 49 s on 16 vCPUs (AMD EPYC).", "Together these used 62 vCPU-minutes."]}}